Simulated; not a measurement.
{"formula": "InGa2", "space_group": "I4/mmm", "property": "optical response and colour of a metal", "method": {"name": "r²SCAN", "program": "dft", "known_error": "In our tests on 21 metals, its reflectance near 633 nm missed the measured one by 4 percentage points in the median, but by 19 to 28 in copper, TiN and AuAl₂, and in an earlier test by 38 in VN."}, "notes": ["The spectrum is that of independent particles, without local fields or spin–orbit coupling. The free electrons' damping isn't calculated, but taken as 0.1 eV. The transitions between bands are smeared by 0.1 eV, and their lifetimes, which would smooth peaks and dips, are left out.", "A reflectance is a flat surface's at normal incidence, and the colour is that of its mirror reflection in daylight. They and ε are means over polarisations. The film is free-standing and has that mean ε, and the sunlight is AM1.5G. The sphere is far smaller than the wavelength, and a value for a range is a mean over photon energy.", "The lowest plasmon is taken as the first energy at which ε₁ rises through zero with an ε₂ under 2, or under 5 if that zero is sharp. The strongest peak of energy loss can lie far higher. Over 8 eV ε₁ often grazes zero, so the plasmon can be many eV wide, and another zero could have counted. Its energy hasn't been tested against measurement."], "structure": {"cell": {"a": 3.157, "c": 12.491}, "sites": [["In", "2a", 0, 0, 0], ["Ga", "4e", 0, 0, 0.321]], "relaxed_in": "r²SCAN", "starting_structure": "a calculated one from the Alexandria database"}, "values": {"unscreened_plasma_energy_of_free_electrons_eV": 10.83, "least_unscreened_plasma_energy_over_polarisations_eV": 9.65, "polarisation_of_plasmon_and_onset": "across c", "lowest_plasmon_eV": 12.51, "interband_onset_eV": null, "reflectance_percent": {"450 nm": 92, "550 nm": 91, "633 nm": 91, "650 nm": 91}, "permittivity_at_633_nm": {"ε1": -52, "ε2": 19}, "interband_ε2": {"0.5 eV": 105, "0.75 eV": 60, "1 eV": 45, "1.25 eV": 43, "1.5 eV": 45, "2 eV": 16, "3 eV": 4.5, "5 eV": 0.99}, "plasmonic_quality_−ε1/ε2_at_633_nm": 2.8, "colour_CIELAB": {"L*": 97, "a*": 0, "b*": 0, "C*": 0}, "sunlight_absorbed_by_an_opaque_piece_percent": 9, "daylight_through_a_10_nm_film_percent": 10, "width_of_hyperbolic_range_eV": 0.0, "absorption_of_a_small_sphere_in_water_um2_per_um3": {"400 to 700 nm": 2.5, "700 to 1350 nm": 0.82}, "mean_interband_ε2_from_800_to_2500_nm": 53}, "ground_state": {"method": "r²SCAN", "program": "dft", "energy_above_hull_meV_per_atom": 120, "magnetic_order": "none"}, "notes_on_the_results": {"notes": ["The free electrons' plasma energy is 10.83 eV (11.4 across c and 9.6 along c). The plasmon is given for light polarised across c, where the crystal conducts best. With the transitions between bands, the lowest plasmon lies at 12.51 eV, where that polarisation's ε₁ rises through zero and ε₂, with the free electrons' part, is 0.05.", "For light polarised across c, the ε₂ of the transitions between bands is already over 1 at 0.3 eV, the lowest energy that is looked at, so no onset is given. But it falls under 1 higher up. Counting only energies below 5 eV, it stays there longest from 4.75 eV, and that stretch lasts up to 21 eV, as far as is looked. A clear window, in which it stays under 1 just above the plasmon, is looked for only where the plasmon lies under 5 eV.", "At 633 nm, depending on the polarisation, it reflects 92% across c and 90% along c, a contrast of 2 points.", "The absorption of a small sphere of it in water has no strong, clear peak between 0.5 and 5 eV, but rises to 33 μm² per μm³ by 5 eV. The sphere's plasmon needs ε₁ near −3.5 and a small ε₂.", "The remaining notes are on the crystal's structure and ground state.", "Another structure of this formula, one from Alexandria in space group C2/m, lies 58 meV per atom below the crystal."]}, "run_times": {"this_property": ["r²SCAN single point with independent-particle optics (3 atoms, 1,125 k-points, 41 bands, k·p interpolation between the k-points): 57 s on 4 vCPUs (Intel Xeon)."]}}